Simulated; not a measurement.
{"formula": "LiAc2SbS6", "space_group": "P2_1/c", "property": "electric field gradients and quadrupole couplings", "method": {"name": "r²SCAN", "program": "dft", "known_error": "In our tests on 74 crystals, 83 quadrupole couplings of various elements lay typically 10% from the measured ones, and within 25% four times in five, though small ones can be far off."}, "notes": ["The gradients are for atoms at rest. Vzz is the tensor's principal value of largest size. A coupling is the size of eQVzz/h, for the isotope's tabulated quadrupole moment Q (Stone, IAEA, INDC(NDS)-0833, 2021). A site's number counts its element's sites in the structure's order.", "Spin–orbit coupling is left out, which can move the gradients at and beside Sb. In our tests it moved some heavy elements' by next to nothing, and Bi's in Bi₂Se₃ by over half.", "We haven't compared a gradient at Ac with measurement, so the known error doesn't cover it.", "The remaining notes are on the crystal's structure and ground state.", "The gap in r²SCAN is typically 20 to 30% too narrow, by our tests."], "caution": "Some of these results are doubtful; see the notes after them.", "structure": {"cell": {"a": 6.703, "b": 7.329, "c": 11.704, "beta": 124.41}, "sites": [["Li", "2a", 0, 0, 0], ["Ac", "4e", 0.2213, 0.0927, 0.751], ["Sb", "2d", 0.5, 0, 0.5], ["S", "4e", 0.1446, 0.1817, 0.4525], ["S", "4e", 0.2712, 0.7009, 0.4545], ["S", "4e", 0.3468, 0.0141, 0.251]], "relaxed_in": "r²SCAN", "starting_structure": "a calculated one from the Alexandria database"}, "values": {"sites": {"Li": {"Vzz_1e21_V_per_m2": 0.048, "asymmetry": 0.82, "isotope": "7Li", "quadrupole_coupling_size_MHz": 0.047, "highest_NQR_line_MHz": 0.026}, "Ac": {"Vzz_1e21_V_per_m2": -11.1, "asymmetry": 0.7}, "Sb": {"Vzz_1e21_V_per_m2": 5.33, "asymmetry": 0.13, "Vzz_axis": "towards a neighbouring S", "isotope": "121Sb", "quadrupole_coupling_size_MHz": 70.0, "highest_NQR_line_MHz": 20.9}, "S1": {"Vzz_1e21_V_per_m2": 13.0, "asymmetry": 0.14, "isotope": "33S", "quadrupole_coupling_size_MHz": 21.8, "highest_NQR_line_MHz": 10.9}, "S2": {"Vzz_1e21_V_per_m2": 12.1, "asymmetry": 0.32, "isotope": "33S", "quadrupole_coupling_size_MHz": 20.2, "highest_NQR_line_MHz": 10.3}, "S3": {"Vzz_1e21_V_per_m2": 13.2, "asymmetry": 0.19, "isotope": "33S", "quadrupole_coupling_size_MHz": 22.1, "highest_NQR_line_MHz": 11.1}}}, "ground_state": {"method": "r²SCAN", "program": "dft", "energy_above_hull_meV_per_atom": 31, "magnetic_order": "none"}, "notes_on_the_results": {"notes": ["Among the atoms of Sb, Vzz lies along 2 different directions.", "By Löwdin's projections, Sb's p orbital along the axis of Vzz holds 0.79 electrons, and the two across it 0.80 each on average. These counts move charge from anions to cations, so they compare only between sites with like neighbours, and to about 0.03 electron. In our tests an imbalance of under 0.2 electron followed the gradient poorly.", "Where the asymmetry is near 1, Vzz's sign and axis say little."]}, "run_times": {"this_property": ["r²SCAN single point with electric field gradients (20 atoms, 90 k-points): 17 s on 16 vCPUs (Intel Xeon).", "r²SCAN single point (20 atoms, 90 k-points): 36 s on 16 vCPUs (Intel Xeon).", "Together these used 14 vCPU-minutes."]}}